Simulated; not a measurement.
{"fragment": "SiH2Cl", "formula": "SiH2Cl", "covered_by": "Cl*, 10 in the cell, or 8.7 a nm²", "face": "NiSi₂(111)", "about": "Part of a network of reactions for the thermal atomic layer deposition of NiSi2 on itself. The slab was cut from the crystal at rev-vdW-DF2's lattice (a = 5.437 Å), and is 10.9 Å thick, with its lowest 50% of atoms held and Si outermost. In rev-vdW-DF2 it had the lowest surface energy of 18 endings of 9 low-index faces that aren't polar, each in its smallest cell, at chemical potentials midway between those of the film's equilibria with its two neighbouring solids. In rev-vdW-DF2's tests of this slab with Cl, CO and an adatom, a finer k-mesh than the energies' moved an energy of adsorption by up to 0.02 eV (2.5%), a wider cell (where the site was the same) by 0.009 eV (1.1%), and more held layers by 0.01 eV (1.2%), where the percentages are of those energies' mean size.", "method": "Plane-wave PAW DFT in our DFT code. rev-vdW-DF2 made the structures and vibrations, from starts that learned potentials proposed, and r²SCAN+rVV10, optB88-vdW and RPBE are single points on those structures. optB88-vdW is close kin to rev-vdW-DF2, so their agreement shows little. RPBE has no dispersion, so it binds large fragments too weakly, to the slab and to each other. A star marks what is adsorbed. Energies are electronic, with no zero-point energy unless they say so. PET-MAD ran with D3 dispersion. The slab is Ni36Si72, with its lowest 54 atoms held, in a cell of 1.15 nm² by 27.5 Å, with a dipole correction. Its k-mesh is 2×2 shifted for structures and 3×3 shifted for energies, which are extrapolated from a Gaussian smearing of 0.2 eV. Each energy had a search for lower electronic states. rev-vdW-DF2's also tested for a magnet, and the other methods have spin only where it found one. In a bond or a structure the slab's atoms are marked (s) and the layer's (l), and z is from the slab's highest atom under the layer alone. Atoms count as bonded within 1.22 times the sum of their covalent radii plus 0.1 Å, and hollows of different stacking aren't told apart. Wavenumbers are with the slab held still, so by the reduced mass the stretch of a bond to one of its atoms is too low, by up to about half where that atom is much the lighter. The layer is held still too, so the stretch of a heavy atom's bond to one of its light atoms can be several times too low. The layer's copies are spectators, and whatever the equation names is added to them. Every structure has that same count, which stay whole on the slab but are arranged anew, and its energy is taken against the layer alone, as its own search arranged it, which needn't be the lowest way. What is added can squeeze the spectators into the rest of a small cell, which can cost more than on a wide face at this coverage. Only a metal atom that is added, bare or in a complex, may bond to spectators, and not if one of its ligands is their like. Any other bond to one counts as another species, and so as another step. Whether such a layer would form, or last at a process's temperature, isn't tested here.", "the_layer_alone_in_rev-vdW-DF2": {"copies_by_their_bonds": {"Cl to 1 Si": 9, "Cl to 1 Ni and 1 Si": 1}, "it_rebuilds_the_face": "It moves atoms of the slab by up to about 1.0 Å."}, "known_errors": ["Against 9 binding energies of H, O and small molecules on Ru, Rh and Ir, derived from measurements, the mean absolute error was 0.33 eV (29% of the mean size) in rev-vdW-DF2, 0.49 (43%) in r²SCAN+rVV10, 0.33 (29%) in optB88-vdW and 0.29 (25%) in RPBE. In rev-vdW-DF2, all of them were too strong. RPBE's error is mostly that of NH₃ and two alkanes, which it binds too weakly or not at all. In rev-vdW-DF2, 7 differences between them of over 0.2 eV (0.61 on average) were 25% off, and 100% had the right sign. So rev-vdW-DF2 missed our pass mark (0.2 eV and 25%, with differences under 50% off and 85% right in sign). Trends between faces are barely tested. No measured case had a halogen, a precursor or a large ligand, or was on Mo or a compound.", "That check is of clean faces. Among spectators only two values were checked, water's binding among O on Ru and CO's barrier to burning among O on Rh (with 0.44 of a layer, against the measured 0.5), and the mean absolute error was 0.18 eV (20% of the mean size) in rev-vdW-DF2, 0.33 (37%) in r²SCAN+rVV10, 0.18 (21%) in optB88-vdW and 0.27 (30%) in RPBE. These are too few for a pass.", "A lower arrangement may exist. A fragment that is no step's reactant has seldom had such a start.", "Of 161 random states and tops on covered faces, a search twice as long from another seed found one lower by over 0.1 eV for 29 (18%), by 1.12 eV at most, and only a higher one for 25. It found one for 1 of the 2 that had none.", "In 14 random cases with no spin in the narrower cells, VASP's r²SCAN+rVV10 gave the saddles' heights over their two ends within 0.008 eV of this program's on average (1.0% of their mean size), and 0.04 eV at worst."], "search": "The learned potential PET-MAD relaxed 121 starts, and then 64 changes to the lowest. Some were set aside, as a spectator rose out of contact with the slab (32 starts); it bonded to a spectator (2 starts); one of the slab's atoms left its site (2 starts). Another learned potential relaxed the lowest again. DFT relaxed 3 of the proposed structures.", "reaction": "SiH4(g) + HCl(g) → SiH2Cl* + 1.5 H2(g)", "its_energy_eV": {"covered": {"rev-vdW-DF2": -0.12, "r²SCAN+rVV10": -0.1, "optB88-vdW": -0.19, "RPBE": 1.22, "range": "1.41 eV, 346% of their mean size (0.09 eV without RPBE)", "signs": "differ, but only by RPBE's"}, "clean": {"rev-vdW-DF2": -1.52, "r²SCAN+rVV10": -1.64, "optB88-vdW": -1.58, "RPBE": -0.96}}, "rise_from_the_clean_face_eV": {"rev-vdW-DF2": 1.4, "r²SCAN+rVV10": 1.54, "optB88-vdW": 1.4, "RPBE": 2.18, "range": "0.78 eV, 48% of their mean size (0.14 eV without RPBE)", "signs": "agree"}, "in_rev-vdW-DF2": {"bonded": "Si to 1 Si", "bonded_on_the_clean_face": "Si to 1 Si", "bonds_to_the_slab_Å": {"Si1–Si(s)": [2.4]}, "own_bonds_Å": {"Si1–H2": 1.48, "Si1–H3": 1.48, "Si1–Cl4": 2.06}, "bader_charge_e": 0.18, "bader_charges_e": {"Si1": 2.14, "H2": -0.61, "H3": -0.61, "Cl4": -0.73}, "work_function_eV": {"the_layer_alone": 5.73, "with_it": 5.62}, "wavenumbers_cm-1": "45 92 104 135 251 433 526 681 750 863 2195 2239", "to_the_nearest_spectators_Å": ["H3–Cl(l) 2.59", "H2–Cl(l) 2.73", "Cl4–Cl(l) 3.30"], "structure_Å": "Si1 0.00 0.00 1.80; H2 -0.68 1.28 2.13; H3 -0.83 -1.19 2.07; Cl4 1.66 -0.18 3.00; Si(s) 0.34 -0.02 -0.58; Cl(l) -2.06 -3.37 1.38; Cl(l) -1.36 3.83 1.43; Cl(l) 4.50 0.34 1.40"}, "notes_on_the_results": {"doubts": ["SiH2Cl*, with the layer, moves an atom of the slab by about 1.09 Å, so it doesn't simply lie on the face as that was cut."]}, "run_times": ["a search for a fragment's layers with the learned potential PET-MAD (126 atoms): 3,204 s on 16 vCPUs (AMD EPYC).", "anneals by molecular dynamics, and relaxations with a learned potential, and not DFT (118 atoms): 46 s on one shared H100.", "relaxations with a learned potential, and not DFT, 2 runs (118 to 122 atoms): 1 s each on one shared H100.", "rev-vdW-DF2 relaxation of a slab in our DFT code, 6 runs (118 to 122 atoms): 67 to 117 s each on 16 vCPUs (AMD EPYC).", "rev-vdW-DF2 single point on a slab in our DFT code, with a search for lower electronic states, 3 runs (118 to 122 atoms): 37 to 426 s each on 16 vCPUs (AMD EPYC, Intel Xeon).", "a search for a fragment's poses with the learned potential PET-MAD (112 atoms): 252 s on 16 vCPUs (AMD EPYC).", "a search for a fragment's poses among spectators with the learned potential PET-MAD (122 atoms): 615 s on 16 vCPUs (AMD EPYC).", "r²SCAN+rVV10 single point on a slab in our DFT code, with a search for lower electronic states, 2 runs (118 to 122 atoms): 282 to 311 s each on 16 vCPUs (AMD EPYC, Intel Xeon).", "optB88-vdW single point on a slab in our DFT code, with a search for lower electronic states, 2 runs (118 to 122 atoms): 61 to 92 s each on 16 vCPUs (AMD EPYC).", "RPBE single point on a slab in our DFT code, with a search for lower electronic states, 2 runs (118 to 122 atoms): 49 to 75 s each on 16 vCPUs (AMD EPYC).", "rev-vdW-DF2 force constants of an adsorbate by finite differences in our DFT code (122 atoms): 383 s on 16 vCPUs (AMD EPYC)."]}